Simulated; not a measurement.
{"formula": "Sr3UO2(TeO3)4", "space_group": "C2/c", "property": "effective masses", "method": {"name": "r²SCAN without spin–orbit coupling or phonons, as the bare bands' conductivity masses, averaged over each edge's carriers at 300 K", "program": "The DFT code and BoltzTraP2 26.3.1"}, "notes": ["A carrier's mass is the harmonic mean over directions.", "The distance to the next band is the least at one k-point, among the states within 0.1 eV of the edge.", "A density-of-states mass gives the effective density of states at 300 K, and can lie under the conductivity mass where a band isn't parabolic.", "Values are capped at 50 mₑ. A heavier mass is only rough, and the interpolation's noise can make it far too light.", "In reality an actinide's 5f bands are much changed by spin–orbit coupling and by correlation, which are left out, so the figures for any edge that is made of them are only a rough guide.", "Coordinates of k are in the reciprocal axes of the conventional cell.", "The remaining notes are on the crystal's structure and ground state.", "Where empty 5f levels set the gap, that in r²SCAN can be far narrower than a hybrid functional's, and we haven't tested it against measurement.", "With spin–orbit coupling a gap in r²SCAN is usually too narrow, so it needn't be nearer the real one than the gap without."], "caution": "Some of these results are doubtful; see the notes after them.", "values": {"electron_mass_mₑ": "over 50", "electron_masses_by_direction_mₑ": {"along b": "over 50", "along c": "over 50", "normal to the bc plane": "over 50"}, "electron_density_of_states_mass_mₑ": 33, "effective_density_of_conduction_states_at_300_K_per_cm3": 4.7e+21, "conduction_bottom_at": "zone-boundary point k = (0.5, 0.5, −0.5)", "distance_to_the_next_conduction_band_eV": 0.0, "hole_mass_mₑ": 9.6, "hole_masses_by_direction_mₑ": {"at 5° from [101]": 5.5, "along b": 14, "at 25° from c": 17}, "hole_density_of_states_mass_mₑ": 8.5, "effective_density_of_valence_states_at_300_K_per_cm3": 6.3e+20, "valence_top_at": "near k = (0, 0.37, 0)", "distance_to_the_next_valence_band_eV": 0.0}, "structure": {"cell": {"a": 20.728, "b": 5.677, "c": 13.18, "beta": 93.81}, "sites": [["Sr", "4e", 0, 0.7205, 0.25], ["Sr", "8f", 0.0602, 0.2319, 0.057], ["U", "4c", 0.25, 0.25, 0], ["Te", "8f", 0.1009, 0.2759, 0.3708], ["Te", "8f", 0.1735, 0.2894, 0.6624], ["O", "8f", 0.0407, 0.4933, 0.4136], ["O", "8f", 0.0445, 0.0202, 0.3838], ["O", "8f", 0.0883, 0.3653, 0.2341], ["O", "8f", 0.0917, 0.169, 0.6343], ["O", "8f", 0.1699, 0.4752, 0.0592], ["O", "8f", 0.1929, 0.1562, 0.8965], ["O", "8f", 0.2172, 0.0517, 0.5938]], "relaxed_in": "r²SCAN", "starting_structure": "a measured one from the Crystallography Open Database"}, "ground_state": {"method": "r²SCAN", "program": "dft", "energy_above_hull_meV_per_atom": 0, "magnetic_order": "none"}, "notes_on_the_results": {"notes": ["The conduction band comes within 0.02 eV of its bottom at a point near k = (0, 0.37, 0) too.", "Electrons, whose edge lies at the zone-boundary point k = (0.5, 0.5, −0.5): 2700 mₑ along b, 15000 along c and 63000 normal to the bc plane, with a harmonic mean of 6700. Their band comes within 0.02 eV of that edge at a point near k = (0, 0.37, 0), where the gap counts as direct. Their density-of-states mass, with all bands and valleys, is 32.6 mₑ. Two bands meet at the edge, to within 5 meV.", "The remaining notes are on the crystal's structure and ground state.", "The ground state's band edges weren't searched for again with spin–orbit coupling, so its gap with that may be too wide."], "on_the_method": {"known_error": "We have no test on bands as narrow as its electrons' and holes', whose masses depend strongly on the functional, and whose real carriers often hop as small polarons."}}, "run_times": {"this_property": ["r²SCAN single point with band energies, 6 runs (44 atoms, 15 k-points): from 12 s (bands at 1 k-point) to 3.6 min (bands at 320 k-points) on 16 vCPUs (AMD EPYC), summing to 10 min.", "BoltzTraP2, band interpolation and Boltzmann transport (44 atoms, 14 bands, 313 irreducible k-points): 5 s on 4 vCPUs (AMD EPYC).", "Together these used 2.7 vCPU-hours."]}}